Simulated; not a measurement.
{"formula": "BaSb2Se4", "space_group": "P2_1/c", "property": "point defect", "of": {"defect": "interstitial Sb"}, "method": {"name": "HSE06 supercell at one k-point, with the atoms held where r²SCAN+rVV10 left them after a search in PBEsol, and corrected for its size", "program": "VASP 6.6.1, with our DFT code for the band gap and the permittivities, and pydefect 0.10.1 for the correction"}, "notes": ["Charges from +3 to −1 were calculated, in a supercell of 112 atoms whose images lie 12.5 Å apart. There, at one mean-value k-point, away from Γ, VASP relaxed 19 defect structures with PBEsol, and then, with r²SCAN+rVV10, the best at each charge that the defect held. A relaxation stops, often at its first step in the second functional, once it is predicted to gain under 4 meV more in the first or 8 meV in the second, and that gain is counted. One that runs out of steps may have up to 50 meV left. The size correction (after Kumagai and Oba) uses a static permittivity of 17 to 50 by axis.", "The search stops at a charge of +3, though the defect has more electrons to lose. So a level may be missing where the Fermi level is low.", "Only its likeliest places were calculated, so a lower one may have been missed. Only the nearest neighbours are listed, so longer bonds may be left out.", "The remaining notes are on the crystal's structure and ground state.", "The gap in r²SCAN+rVV10 is typically 20 to 30% too narrow, by our tests."], "values": {"host_band_gap_eV": 1.64, "stable_charges": [3, 1, -1], "further_charges_may_be_stable": true, "transition_levels": [{"charges": "+3/+1", "above_valence_band_eV": 0.75, "below_conduction_band_eV": 0.9}, {"charges": "+1/-1", "above_valence_band_eV": 1.0, "below_conduction_band_eV": 0.64}]}, "structure": {"cell": {"a": 8.572, "b": 20.863, "c": 12.495, "beta": 132.21}, "sites": [["Ba", "4e", 0.1572, 0.1913, 0.1053], ["Ba", "4e", 0.3378, 0.7039, 0.8951], ["Sb", "4e", 0.0106, 0.5058, 0.3551], ["Sb", "4e", 0.1611, 0.6224, 0.1422], ["Sb", "4e", 0.3773, 0.1108, 0.882], ["Sb", "4e", 0.3956, 0.0347, 0.5936], ["Se", "4e", 0.0168, 0.0362, 0.6654], ["Se", "4e", 0.1906, 0.6454, 0.3595], ["Se", "4e", 0.2017, 0.2172, 0.8564], ["Se", "4e", 0.2321, 0.1553, 0.5717], ["Se", "4e", 0.2343, 0.5879, 0.6787], ["Se", "4e", 0.3174, 0.7301, 0.1461], ["Se", "4e", 0.3643, 0.0584, 0.0695], ["Se", "4e", 0.3978, 0.0758, 0.3967]], "relaxed_in": "r²SCAN+rVV10", "starting_structure": "a measured one from the Crystallography Open Database"}, "ground_state": {"method": "r²SCAN+rVV10", "program": "our DFT code", "energy_above_hull_meV_per_atom": 0, "magnetic_order": "none"}, "notes_on_the_results": {"notes": ["VASP then ran HSE06 on five of the defect's structures and on the perfect cell, with the atoms held. Those are the states that were stable in r²SCAN or might become so, and the hybrid hasn't tested any other charge. The valence-band top is the perfect cell's highest level, moved by r²SCAN's step from its k-point to the true top, and the gap of 1.6 eV is HSE06's by our DFT code. These values leave out spin–orbit coupling, which narrows the ground state's gap by 0.07 eV.", "As the Fermi level rises through the gap, the defect's charge goes from +3 to +1, then −1. (+3/+1) lies 0.75 eV above the valence-band top and 0.90 eV below the conduction-band bottom. It takes more than one electron at once (negative U), and there the charge +2 lies 0.22 eV higher. (+1/−1) lies 1.00 eV above the valence-band top and 0.64 eV below the conduction-band bottom. It takes more than one electron at once (negative U), and there the charge 0 lies 0.15 eV higher.", "Counting from the valence-band top, the study from r²SCAN+rVV10's energies, in the same gap, has (+3/+1) at 0.68 eV; (+1/−1) at 1.02 eV.", "At a charge of +3, it has 3 Se at 2.56 to 2.68 Å, and one Sb atom has moved 1.0 Å away from it. At a charge of +1, it has 2 Se at 2.62 Å and 2 Sb at 2.89 to 3.02 Å, and one Sb atom has moved 1.4 Å away from it. At a charge of −1, it has 2 Se at 2.60 to 2.67 Å and 2 Sb at 2.93 to 3.08 Å, and one Se atom has moved 1.3 Å away from it."], "on_the_method": {"known_error": "This sort of defect wasn't checked systematically, but donors' levels deeper than 0.1 eV were 0.3 eV from measured ones on average, and anion vacancies' 0.5 eV."}}, "run_times": {"this_property": ["Our DFT code, r²SCAN single point, 2 runs (56 atoms): 21 s (8 k-points) and 43 s (24 k-points) on 16 vCPUs (AMD EPYC).", "Our DFT code, r²SCAN single point with band energies, 6 runs (56 atoms, 8 k-points): from 32 s (bands at 11 k-points) to 1.9 min (bands at 53 k-points) on 16 vCPUs (AMD EPYC), summing to 7.0 min.", "Our DFT code, r²SCAN single point with band energies (56 atoms, 16 k-points, bands at 4 k-points): 3.2 min on 4 vCPUs (Intel Xeon).", "Our DFT code, HSE06 single point with band energies (56 atoms, 4 k-points, bands at 3 k-points): 95 min on 32 vCPUs (Intel Xeon).", "Our DFT code, r²SCAN DFPT Γ-point phonons, permittivity and Born charges with their ground state (56 atoms, 12 k-points, further k-points of its own for the field's response): 17 min on 16 vCPUs (AMD EPYC).", "Our DFT code, r²SCAN DFPT Γ-point phonons with their ground state (56 atoms, 36 k-points): 32 s on one H100 GPU.", "pydefect, finite-size charge corrections, 25 runs: 2 to 4 s each on 4 vCPUs (AMD EPYC), summing to 71 s.", "Its runs, timed or not, include those on the perfect crystal, and the semilocal search for the defect's structures."]}}